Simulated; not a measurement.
{"title": "CH₃* + H* → CH₄(g), at neighbouring atoms of two dimers in one row (Si–CH₃ and Si–H) on Si(001)-2×1", "sort": "recombinative desorption", "process": "epitaxy on Si from the vapour, or its doping, pretreatment or contamination", "equation": "CH₃* + H* → CH₄(g)", "surface": "Si(001)-2×1: rows of dimers, eight to a cell. It is clean but for the reacting site. The site is neighbouring atoms of two dimers in one row (Si and Si), of which the first bears CH₃ and the second H. In the equation, * marks a group on the surface.", "series": [{"series": "recombinative desorption, as the reaction changes (crystal: Si; face: (001)-2×1; cover of the other sites: none; site: neighbouring atoms of two dimers in one row)", "what_changes": "the reaction", "here": "CH₃* + H* → CH₄(g), at neighbouring atoms of two dimers in one row (Si–CH₃ and Si–H)"}, {"series": "recombinative desorption, as the site changes (reaction: CH₃* + H* → CH₄(g); crystal: Si; face: (001)-2×1; cover of the other sites: none)", "what_changes": "the site", "here": "at neighbouring atoms of two dimers in one row (Si–CH₃ and Si–H)"}, {"series": "recombinative desorption, as the crystal changes (reaction: CH₃* + H* → CH₄(g); face: (001)-2×1; cover of the other sites: none; site: neighbouring atoms of two dimers in one row)", "what_changes": "the crystal", "here": "Si, at neighbouring atoms of two dimers in one row (Si–CH₃ and Si–H)"}, {"series": "recombinative desorption, as the cover of the other sites changes (reaction: CH₃* + H* → CH₄(g); crystal: Si; face: (001)-2×1; at neighbouring atoms of two dimers in one row (Si–CH₃ and Si–H))", "what_changes": "the cover of the other sites", "here": "none"}, {"series": "recombinative desorption, as the site's atoms change (reaction: CH₃* + H* → CH₄(g); crystal: Si; face: (001)-2×1; cover of the other sites: none; site: neighbouring atoms of two dimers in one row)", "what_changes": "the site's atoms", "here": "at neighbouring atoms of two dimers in one row (Si–CH₃ and Si–H)"}], "method": {"slab": "The slab has 7 atomic layers, and was built at the bulk's r²SCAN+rVV10 lattice constants. Its lowest two layers are held, as is the underside's ending of H. The top's reconstruction and cover were chosen, and weren't tested against others. For this record DFT relaxed all but the 64 held atoms of the slab's 149 (Si₁₁₂CH₃₆), in a periodic cell of 15.37 by 15.37 Å at 90° (2.36 nm²) that is 25 Å high.", "dft": "Plane-wave PAW DFT in our DFT code, with a cutoff of 510 eV (around which the plane waves fade out), the single k-point (0.25, 0.25), Gaussian smearing of 0.02 eV and a dipole correction. Each gas is one molecule in a box, at the same cutoff. Structures were converged on r²SCAN+rVV10's own forces, to 0.03 eV/Å unless a doubt says otherwise, by our optimiser, in which a learned potential only chooses the next point. Each energy is then a single point with a search for lower electronic states, magnetic ones included. The values in HSE06-D3(BJ), rev-vdW-DF2 and RPBE are such single points on r²SCAN+rVV10's structures, and not those methods' own minima or saddles. RPBE has no dispersion term, so can put a state that dispersion binds, as it does a large adsorbed molecule, far too high. The values on a finer k-mesh are single points on the same structures. VASP 6.6.1 repeated r²SCAN+rVV10's single points, with its own PAW datasets and a cutoff of 600 eV.", "search": "Paths were searched with the potential PET-MAD (PET-MAD-S 1.6, learned from r²SCAN without spin), with D3(BJ) added. From 1 choice of reacting atoms it relaxed 95 poses with the bonds half made, tried to climb from 1 of them to saddles, and drove the bonds from 10 other starts, and found 10 paths, repeats included. 2 of the lowest paths were then tried in DFT. The record gives one that runs downhill from the gas if there is one, and otherwise the lowest, preferring those without side reactions. Each saddle has a negative curvature in DFT, and was followed down on both sides. A lower path, or another reaction altogether, may exist.", "zero_point_terms": "They are harmonic, from the vibrations of 12 atoms at and around the reacting bonds, with all the others held. Each is for r²SCAN+rVV10's own states, and needn't suit a method whose value is between others."}, "known_errors": ["This sort of step missed our check against measurements. Against 6 measured barriers to the desorption of H₂ from Si, Ge and diamond, and of HCl and HBr from Ge, with zero-point terms added and the lowest of our mechanisms for each, r²SCAN+rVV10 was off by 0.33 eV on average (15% of their mean size), and too high in 4. On the same structures the error was 0.34 eV (15%) in HSE06-D3(BJ), 0.43 eV (19%) in rev-vdW-DF2, 0.49 eV (21%) in RPBE. Of 8 differences over 0.3 eV between those cases, r²SCAN+rVV10 had the right sign in 8, and was off by 0.63 eV (39%) on average. Most of the references rest on desorption peaks with an assumed prefactor, and are uncertain by about 15%. The largest misses, on diamond, are each for one mechanism. ", "In 94 random steps of this kind, a second search with two to four times the tries found a path more than 0.1 eV lower, or one with no barrier, in 6, where barriers averaged 1.0 eV. Six slower ones hadn't ended, and neither search can find a mechanism that wasn't among its routes.", "On our structures, mostly of non-metals, VASP's single points repeated 133 of r²SCAN+rVV10's barriers to 0.008 eV on average (1% of their mean size), and 159 reaction energies to 0.012 eV (1%). A finer k-mesh moved such values by under 0.01 eV on average (under 1%), and by 0.17 eV at most.", "Energies are electronic ones, extrapolated to no smearing, with no zero-point, thermal or entropy terms and no spin–orbit coupling. They hold for this slab and coverage, and the slab's size wasn't varied for this case."], "reacting_bonds": {"site_and_mechanism": "the two groups join and leave", "bonds_to_form": ["C146–H145"], "bonds_to_break": ["Si11–C146", "Si15–H145"]}, "outcome": "One saddle was found on the path.", "values": [{"quantity": "barrier", "definition": "The energy of the saddle less that of the surface before the step.", "eV": {"r²SCAN+rVV10": 2.88, "HSE06-D3(BJ)": 2.83, "rev-vdW-DF2": 2.49, "RPBE": 2.55, "r²SCAN+rVV10 on a finer k-mesh": 2.88, "r²SCAN+rVV10 in VASP": 2.89}, "agreement": "The slab's 3 methods with dispersion span 0.39 eV, or 14% of r²SCAN+rVV10's value.", "zero_point_term_to_add_eV": {"r²SCAN+rVV10": -0.12}}, {"quantity": "reverse barrier", "definition": "The energy of the saddle less that of the path's end.", "eV": {"r²SCAN+rVV10": 1.27, "HSE06-D3(BJ)": 1.39, "rev-vdW-DF2": 1.31, "RPBE": 1.47, "r²SCAN+rVV10 on a finer k-mesh": 1.27, "r²SCAN+rVV10 in VASP": 1.27}, "agreement": "The slab's 3 methods with dispersion span 0.12 eV, or 9% of r²SCAN+rVV10's value.", "zero_point_term_to_add_eV": {"r²SCAN+rVV10": -0.14}}, {"quantity": "reaction energy", "definition": "The energy of the products apart less that of the surface before the step. It's negative where the step releases energy. The surface after is the lowest of 3 relaxed forms.", "eV": {"r²SCAN+rVV10": 1.77, "HSE06-D3(BJ)": 1.67, "rev-vdW-DF2": 1.35, "RPBE": 1.0, "r²SCAN+rVV10 on a finer k-mesh": 1.77, "r²SCAN+rVV10 in VASP": 1.79}, "agreement": "The slab's 3 methods with dispersion agree on the sign, and span 0.42 eV, or 24% of r²SCAN+rVV10's value. RPBE, without dispersion, has the same sign as r²SCAN+rVV10.", "zero_point_term_to_add_eV": {"r²SCAN+rVV10": -0.01}}, {"quantity": "reaction energy before anything leaves", "definition": "The energy of the path's end less that of the surface before the step.", "eV": {"r²SCAN+rVV10": 1.6, "HSE06-D3(BJ)": 1.44, "rev-vdW-DF2": 1.18, "RPBE": 1.08, "r²SCAN+rVV10 on a finer k-mesh": 1.61, "r²SCAN+rVV10 in VASP": 1.62}, "agreement": "The slab's 3 methods with dispersion agree on the sign, and span 0.42 eV, or 26% of r²SCAN+rVV10's value. RPBE, without dispersion, has the same sign as r²SCAN+rVV10.", "zero_point_term_to_add_eV": {"r²SCAN+rVV10": 0.02}}, {"quantity": "desorption energy of what leaves", "definition": "The energy of the products apart less that of the path's end. It includes the surface's relaxation afterwards, and no barrier to it was searched for.", "eV": {"r²SCAN+rVV10": 0.17, "HSE06-D3(BJ)": 0.23, "rev-vdW-DF2": 0.16, "RPBE": -0.08, "r²SCAN+rVV10 on a finer k-mesh": 0.16, "r²SCAN+rVV10 in VASP": 0.17}, "agreement": "The slab's 3 methods with dispersion agree on the sign, and span 0.07 eV, or 41% of r²SCAN+rVV10's value. RPBE, without dispersion, has the opposite sign to r²SCAN+rVV10.", "zero_point_term_to_add_eV": {"r²SCAN+rVV10": -0.03}}], "rate_constants": {"about": "log₁₀ of rates in s⁻¹ over one saddle at one site, by harmonic transition-state theory. Each takes its method's energies, and r²SCAN+rVV10's quantum vibrations of the atoms that the zero-point terms cover, with those under 50 cm⁻¹ raised to that. The spread is that of the methods with dispersion. It isn't the whole error, since tunnelling, other paths, anharmonic motion and the other atoms' entropy are left out. None is given where a barrier is too low for the theory, or from a molecule that the method binds by under 3kT. They haven't been checked against measurements, and aren't rates of growth or etching.", "tables": [{"of": "From the surface before the step over the saddle.", "rates": [{"celsius": 400, "log10_per_second": {"r²SCAN+rVV10": -7.9, "HSE06-D3(BJ)": -7.6, "rev-vdW-DF2": -5.0, "RPBE": -5.4}, "spread_in_decades": 2.9}, {"celsius": 600, "log10_per_second": {"r²SCAN+rVV10": -3.1, "HSE06-D3(BJ)": -2.8, "rev-vdW-DF2": -0.8, "RPBE": -1.2}, "spread_in_decades": 2.3}, {"celsius": 800, "log10_per_second": {"r²SCAN+rVV10": -0.1, "HSE06-D3(BJ)": 0.1, "rev-vdW-DF2": 1.8, "RPBE": 1.5}, "spread_in_decades": 1.9}, {"celsius": 1000, "log10_per_second": {"r²SCAN+rVV10": 2.0, "HSE06-D3(BJ)": 2.2, "rev-vdW-DF2": 3.6, "RPBE": 3.3}, "spread_in_decades": 1.6}]}, {"of": "Backwards from the path's end over the saddle. The molecule can desorb instead, so this doesn't rank gases by how readily they react.", "rates": [{"celsius": 400, "log10_per_second": {"r²SCAN+rVV10": null, "HSE06-D3(BJ)": 1.0, "rev-vdW-DF2": null, "RPBE": null}}]}]}, "notes": ["HSE06-D3(BJ)'s values are less sure, since the program warned of the surface before the step, the saddle, the path's end and the surface after the step (dispersion reference change)."], "states": {"about": "All of these are r²SCAN+rVV10's, unless a key names another method. An atom's number is its place in the cell, and a bonded neighbour is any atom within about 1.3 times the sum of the covalent radii, which at a saddle can be a mere contact. Energies count from the surface before the step, with any arriving gas far away. An imaginary wavenumber is from DFT's curvature along a direction that the optimiser's model gave, so its size is a lower limit. Stiff vibrations are the harmonic ones above 1300 cm⁻¹, of the atoms around the reacting bonds alone. Bader's charges are left out where their basins were doubtful, and on a slab with covalent bonds between like atoms, where their signs can mislead. Löwdin's are on another scale, and are too positive by the electrons that their orbitals miss, as their mean shows. Atoms' moments are Hirshfeld's. A slab's gap and edges are those of the whole thin slab at its k-points, surface states and underside included, so they aren't the material's own. Those points omit Γ, so they can overstate even the slab's gap, and serve only to compare states. Where a molecule has no bound empty level, its LUMO is a state of its box. The dipole is the whole cell's, and is positive where its positive end is on top.", "in_order": [{"state": "the surface before the step", "is": "a minimum", "energy_eV": 0.0, "lengths_Å": {"C146–H145": 3.9, "Si11–C146": 1.88, "Si15–H145": 1.49}, "stiff_vibrations_per_cm": [1440, 1442, 2161, 3014, 3099, 3111], "bonded_neighbours_Å": {"Si11": "C146 1.88, Si27 2.36, Si23 2.36, Si12 2.41", "Si15": "H145 1.49, Si31 2.36, Si27 2.36, Si16 2.39", "H145": "Si15 1.49", "C146": "H148 1.09, H147 1.09, H149 1.09, Si11 1.88"}, "loewdin_charges_e": {"Si11": 0.38, "Si15": 0.17, "H145": -0.04, "C146": -0.72, "mean of all atoms": 0.04}, "moments_muB": {"cell": 0.0, "Si16": -0.56, "Si12": 0.55}, "gap_eV": {"r²SCAN+rVV10": 0.57, "HSE06-D3(BJ)": 0.93}, "band_edges_from_the_vacuum_eV": {"r²SCAN+rVV10": {"highest_filled": -5.12, "lowest_empty": -4.56}, "HSE06-D3(BJ)": {"highest_filled": -5.28, "lowest_empty": -4.35}}, "dipole_e_Å": -0.1}, {"state": "the path's start", "is": "a minimum", "energy_eV": 0.0, "lengths_Å": {"C146–H145": 3.9, "Si11–C146": 1.88, "Si15–H145": 1.49}}, {"state": "the saddle", "is": "a saddle", "energy_eV": 2.88, "lengths_Å": {"C146–H145": 1.41, "Si11–C146": 2.1, "Si15–H145": 1.91}, "angles_deg": {"Si11–C146–H145": 80, "Si15–H145–C146": 171}, "imaginary_wavenumber_per_cm": 1314, "stiff_vibrations_per_cm": [1333, 1424, 1443, 2777, 3036, 3125], "bonded_neighbours_Å": {"Si11": "C146 2.10, Si27 2.34, Si23 2.41, Si12 2.43", "Si15": "Si27 2.35, Si16 2.36, Si31 2.41", "H145": "none", "C146": "H148 1.09, H149 1.09, H147 1.12, Si11 2.10"}, "loewdin_charges_e": {"Si11": 0.32, "Si15": -0.12, "H145": 0.16, "C146": -0.7, "mean of all atoms": 0.04}, "gap_eV": {"r²SCAN+rVV10": 0.56, "HSE06-D3(BJ)": 0.93}, "dipole_e_Å": -0.02}, {"state": "the path's end", "is": "a minimum", "energy_eV": 1.6, "lengths_Å": {"C146–H145": 1.09, "Si11–C146": 3.26, "Si15–H145": 3.44}, "stiff_vibrations_per_cm": [1317, 1337, 1545, 1552, 3004, 3096, 3120, 3152], "bonded_neighbours_Å": {"Si11": "Si27 2.33, Si23 2.33, Si12 2.35", "Si15": "Si16 2.34, Si27 2.39, Si31 2.39", "H145": "C146 1.09", "C146": "H148 1.09, H149 1.09, H145 1.09, H147 1.09"}, "loewdin_charges_e": {"Si11": 0.26, "Si15": -0.14, "H145": 0.19, "C146": -0.63, "mean of all atoms": 0.04}, "gap_eV": {"r²SCAN+rVV10": 0.6, "HSE06-D3(BJ)": 0.98}, "dipole_e_Å": -0.24}, {"state": "the surface after the step", "is": "a minimum", "bonded_neighbours_Å": {"Si11": "Si27 2.33, Si23 2.33, Si12 2.34", "Si15": "Si16 2.34, Si31 2.39, Si27 2.39"}, "loewdin_charges_e": {"Si11": 0.24, "Si15": -0.12, "mean of all atoms": 0.04}, "gap_eV": {"r²SCAN+rVV10": 0.58, "HSE06-D3(BJ)": 0.96}, "band_edges_from_the_vacuum_eV": {"r²SCAN+rVV10": {"highest_filled": -5.35, "lowest_empty": -4.76}, "HSE06-D3(BJ)": {"highest_filled": -5.51, "lowest_empty": -4.55}}, "dipole_e_Å": -0.33}, {"state": "the leaving gas", "is": "a molecule of CH₄", "lengths_Å": {"C146–H145": 1.09}, "bonded_neighbours_Å": {"H145": "C146 1.09", "C146": "H149 1.09, H145 1.09, H148 1.09, H147 1.09"}, "loewdin_charges_e": {"H145": 0.21, "C146": -0.65, "mean of all atoms": 0.04}, "homo_lumo_gap_eV": {"r²SCAN+rVV10": 9.73, "HSE06-D3(BJ)": 10.18}}]}, "structures": {"about": "Positions in Å of the reacting groups and the atoms that hold them, with the vacuum along +z. The slab is periodic in its plane, so two bonded atoms may be printed a cell apart. The minima and saddles are r²SCAN+rVV10's.", "the path's start": "Si11 8.34 7.67 15.03; Si12 10.75 7.69 14.94; Si15 8.43 11.52 14.99; Si16 10.82 11.55 14.92; Si23 7.81 5.72 13.80; Si27 7.79 9.60 13.78; Si31 7.79 13.42 13.75; H145 7.89 11.56 16.38; C146 7.67 7.69 16.78; H147 7.94 6.76 17.30; H148 8.07 8.53 17.35; H149 6.58 7.76 16.76", "the saddle": "Si11 8.53 7.87 14.87; Si12 10.92 7.74 15.31; Si15 8.34 11.33 15.12; Si16 10.61 11.48 14.50; Si23 7.81 5.79 13.90; Si27 7.84 9.66 13.54; Si31 7.75 13.31 13.88; H145 8.04 9.75 16.15; C146 7.74 8.49 16.71; H147 7.75 7.38 16.79; H148 8.32 8.76 17.60; H149 6.68 8.73 16.82", "the path's end": "Si11 8.67 7.69 14.55; Si12 10.91 7.69 15.28; Si15 8.32 11.52 15.26; Si16 10.54 11.53 14.53; Si23 7.80 5.66 13.79; Si27 7.80 9.71 13.79; Si31 7.79 13.34 13.81; H145 7.55 8.64 16.96; C146 7.22 7.73 17.47; H147 7.50 6.83 16.91; H148 7.69 7.69 18.45; H149 6.14 7.76 17.57"}, "run_times": ["relaxations with the learned potential PET-MAD and D3(BJ) (149 atoms): 98 s on 8 vCPUs (AMD EPYC).", "r²SCAN+rVV10 relaxation in our DFT code, with the learned potential PET-MAD choosing the steps, 10 runs (144 to 149 atoms): 89 to 510 s each on 16 vCPUs (AMD EPYC, Intel Xeon).", "r²SCAN+rVV10 single point in our DFT code, with a search for lower electronic states, 13 runs (144 to 149 atoms): 234 to 761 s each on 16 vCPUs (AMD EPYC, Intel Xeon).", "search for the step's paths with the learned potential PET-MAD and D3(BJ) (149 atoms): 3,576 s on 16 vCPUs (AMD EPYC).", "r²SCAN+rVV10 search for saddles and their ends in our DFT code, with the learned potential PET-MAD choosing the steps (149 atoms): 3,728 s on 16 vCPUs (AMD EPYC).", "r²SCAN+rVV10 relaxation of a molecule in our DFT code, with the learned potential PET-MAD choosing the steps (5 atoms): 21 s on 8 vCPUs (Intel Xeon).", "r²SCAN+rVV10 single point of a molecule in our DFT code, with a search for lower electronic states, 2 runs (5 atoms): 23 to 44 s each on 8 vCPUs (AMD EPYC, Intel Xeon).", "rev-vdW-DF2 single point of a molecule in our DFT code, with a search for lower electronic states (5 atoms): 24 s on 8 vCPUs (Intel Xeon).", "RPBE single point of a molecule in our DFT code, with a search for lower electronic states (5 atoms): 21 s on 8 vCPUs (Intel Xeon).", "HSE06-D3(BJ) single point of a molecule in our DFT code, with a search for lower electronic states (5 atoms): 26 s on 8 vCPUs (Intel Xeon).", "rev-vdW-DF2 single point in our DFT code, with a search for lower electronic states (149 atoms): 158 s on 16 vCPUs (AMD EPYC).", "RPBE single point in our DFT code, with a search for lower electronic states (149 atoms): 155 s on 16 vCPUs (Intel Xeon).", "HSE06-D3(BJ) single point in our DFT code, with a search for lower electronic states (149 atoms): 26 s on one H200.", "r²SCAN+rVV10 single point in our DFT code, with a search for lower electronic states (149 atoms): 393 s on 32 vCPUs (AMD EPYC).", "rev-vdW-DF2 single points on 3 structures in our DFT code, with a search for lower electronic states (149 atoms): 255 s on 16 vCPUs (AMD EPYC).", "RPBE single points on 3 structures in our DFT code, with a search for lower electronic states (149 atoms): 236 s on 16 vCPUs (Intel Xeon).", "HSE06-D3(BJ) single points on 3 structures in our DFT code, with a search for lower electronic states (149 atoms): 62 s on one H200.", "r²SCAN+rVV10 single points on 3 structures in our DFT code, with a search for lower electronic states (149 atoms): 2,852 s on 32 vCPUs (Intel Xeon).", "r²SCAN+rVV10 force constants by finite differences in our DFT code, 4 runs (144 to 149 atoms): 790 to 3,519 s each on 16 vCPUs (AMD EPYC).", "r²SCAN+rVV10 force constants by finite differences in our DFT code (5 atoms): 176 s on 8 vCPUs (Intel Xeon)."]}